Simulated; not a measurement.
{"formula": "Cu3Te4", "space_group": "C2/m", "property": "optical response and colour of a metal", "method": {"name": "r²SCAN", "program": "dft", "known_error": "In our tests on 21 metals, its reflectance near 633 nm missed the measured one by 4 percentage points in the median, but by 19 to 28 in copper, TiN and AuAl₂, and in an earlier test by 38 in VN."}, "notes": ["The spectrum is that of independent particles, without local fields or spin–orbit coupling. The free electrons' damping isn't calculated, but taken as 0.1 eV. The transitions between bands are smeared by 0.1 eV, and their lifetimes, which would smooth peaks and dips, are left out.", "A reflectance is a flat surface's at normal incidence, and the colour is that of its mirror reflection in daylight. They and ε are means over polarisations. The film is free-standing and has that mean ε, and the sunlight is AM1.5G. The sphere is far smaller than the wavelength, and a value for a range is a mean over photon energy.", "r²SCAN puts the filled d bands of Cu too high, so any transitions from them begin too low, in a true metal by some tenths of an eV.", "The lowest plasmon is taken as the first energy at which ε₁ rises through zero with an ε₂ under 2, or under 5 if that zero is sharp. The strongest peak of energy loss can lie far higher. Over 8 eV ε₁ often grazes zero, so the plasmon can be many eV wide, and another zero could have counted. Its energy hasn't been tested against measurement."], "values": {"unscreened_plasma_energy_of_free_electrons_eV": 5.89, "least_unscreened_plasma_energy_over_polarisations_eV": 5.18, "polarisation_of_plasmon_and_onset": "in the direction in which the crystal conducts best", "lowest_plasmon_eV": 17.32, "interband_onset_eV": null, "reflectance_percent": {"450 nm": 41, "550 nm": 77, "633 nm": 81, "650 nm": 81}, "permittivity_at_633_nm": {"ε1": -16, "ε2": 7.8}, "interband_ε2": {"0.5 eV": 113, "0.75 eV": 65, "1 eV": 39, "1.25 eV": 23, "1.5 eV": 16, "2 eV": 6.8, "3 eV": 5.7, "5 eV": 5.8}, "plasmonic_quality_−ε1/ε2_at_633_nm": 2.1, "colour_CIELAB": {"L*": 90, "a*": -6, "b*": 28, "C*": 29}, "sunlight_absorbed_by_an_opaque_piece_percent": 25, "daylight_through_a_10_nm_film_percent": 48, "width_of_hyperbolic_range_eV": 0.0, "absorption_of_a_small_sphere_in_water_um2_per_um3": {"400 to 700 nm": 32, "700 to 1350 nm": 2.6}, "mean_interband_ε2_from_800_to_2500_nm": 46}, "structure": {"cell": {"a": 12.642, "b": 4.131, "c": 7.121, "beta": 123.57}, "sites": [["Cu", "2a", 0, 0, 0], ["Cu", "4i", 0.2516, 0, 0.2601], ["Te", "4i", 0.1195, 0, 0.4665], ["Te", "4i", 0.3772, 0, 0.0474]], "relaxed_in": "r²SCAN", "starting_structure": "a calculated one from the Open Quantum Materials Database"}, "ground_state": {"method": "r²SCAN", "program": "dft", "energy_above_hull_meV_per_atom": 100, "magnetic_order": "none"}, "notes_on_the_results": {"notes": ["The free electrons' plasma energy is 5.89 eV (6.8 nearly perpendicular to the bc plane, 5.6 at 5° from c and 5.2 along b). The plasmon is given for light polarised in the direction in which the crystal conducts best. That polarisation's ε₁ first rises through zero at 5.64 eV, but with an ε₂ of 4.4 that is too damped to count as a plasmon. With such a loss a zero counts only if its width is under a fifth of its energy, and this one's width is 5.64 eV. The lowest zero that is sharp, or has little loss, is the plasmon at 17.32 eV.", "Up to 8 eV, the mean ε₂ of the transitions between bands has a local peak of 9.8 at 3.9 eV. For light polarised in the direction in which the crystal conducts best, the ε₂ of the transitions between bands is already over 1 at 0.3 eV, the lowest energy that is looked at, so no onset is given. A clear window, in which it stays under 1 just above the plasmon, is looked for only where the plasmon lies under 5 eV.", "At 633 nm, by axis, ε is −23 + 7.8i nearly perpendicular to the bc plane, −13 + 8.0i along b and −13 + 7.5i at 10° from c. Depending on the polarisation, the reflectance runs from 77 to 88%, a contrast of 11 points.", "Between 0.5 and 5 eV, a small sphere of it in water absorbs with its most prominent peak at 2.71 eV, where its cross-section for each volume is 57 μm² per μm³ and ε is −5.1 + 3.4i for the polarisation that absorbs most. By 5 eV that cross-section has risen further, to 83. The sphere's plasmon needs ε₁ near −3.5 and a small ε₂.", "From 2.74 eV to 4.22 eV, ε₁ is negative for one polarisation and positive for another, and that is the widest of several such stretches. But to count as hyperbolic it has to be larger in size than ε₂ in both, and no such range is 0.05 eV wide. Within that stretch it comes nearest at 3.18 eV, where ε is −3.0 + 6.2i nearly perpendicular to the bc plane and 2.6 + 5.4i along b.", "The remaining notes are on the crystal's structure and ground state.", "Another structure of this formula, one from Alexandria in space group C2/m too but with its atoms arranged differently, lies 45 meV per atom below the crystal."]}, "run_times": {"this_property": ["r²SCAN single point with independent-particle optics (7 atoms, 384 k-points, 96-point k-mesh for the optics, 108 bands, k·p interpolation between the k-points): 82 s on 4 vCPUs (Intel Xeon)."]}}